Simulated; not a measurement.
{"property": "migration barrier of a dopant or an impurity", "host": "NiSi2", "host_structure": "fluorite-type", "guest": "Au", "defect": "Au on a site of Ni, paired with a vacancy of Ni", "definition": "The highest point of the lowest path that was found on which the guest can travel without end in at least one direction, counted from the defect's lowest form (a form is a relaxed local minimum). As for diffusion in equilibrium, the path needn't pass through that form, though a guest that starts there has to get out of it first. In r²SCAN that form isn't the plain pair here, but the same atoms rearranged: Au on a site of Si, with a site of Ni empty 2.3 Å from its own, and a host atom on another element's site. Only paths on which the vacancy stays within 5.3 Å of the guest's site count, so the path has any way that the vacancy needs round the guest as well as their exchange. At most one host atom may be on a site of another element, and it has to stay near the guest. It leaves out the energy to form the vacancy.", "method": "Plane-wave PAW DFT in our DFT code, on the host's r²SCAN lattice, with the supercell fixed and all atoms free. Forms were relaxed from many starts and joined by climbing-image elastic bands, in r²SCAN at 420 eV, in 96 sites with 2×2×2 k-points. In all it took 84 relaxations and 90 bands in r²SCAN. r²SCAN's barrier is from single points on the deciding structures, at 520 eV with 4×4×4 k-points. It has no spin polarisation. There is no zero-point, thermal, spin–orbit or added dispersion term.", "known_errors": "r²SCAN missed 10 measured activation energies of solutes in Cu and Al by 0.23 eV on average (at worst 0.56 too low). No other host was checked. The search can miss a lower form or path. A second one, with other random starts and twice the effort, moved 3 of 97 barriers by over 0.1 eV. VASP, on the same structures, came within 0.02 eV of 18 r²SCAN barriers of closed-shell defects in hosts with a gap, on average, and 0.11 at worst.", "doubts": ["Some of these results are doubtful; see the notes after them."], "migration_barrier_eV": {"r2SCAN": 3.6}, "r2SCAN_barrier_is_for_travel": "in all three dimensions", "highest_hop_in_which_the_guest_moves": {"top_over_the_lowest_form_eV": {"r2SCAN": 1.05}, "top_over_its_own_lower_end_in_r2SCAN_as_relaxed_eV": 0.99}, "directions": {"about": "These are r²SCAN's as relaxed, and those by extent count from form A. Directions and planes are in the conventional cell, and stand for their equivalents, which together may span more dimensions than one path does. All but the lowest had a lighter search, and so are upper bounds.", "r2SCAN_barriers_by_extent_of_travel_eV": {"in all three dimensions": 3.45}, "r2SCAN_top_of_the_lowest_path_over_the_lowest_pair_with_no_antisite_eV": 2.98}, "path": {"about": "Structures and energies here are r²SCAN's as relaxed, before the final single points, and energies count from form A. A letter stands for all of a form's copies by symmetry, and a hop may be taken either way. Up to five of the lowest forms are listed, with those on the path. Other atoms than those named may lie well off their sites.", "forms": {"A": {"r2SCAN_energy_eV": 0.0, "is": "Au on a site of Si, with a site of Ni empty 2.3 Å from its own, and a host atom on another element's site. Nearest to the guest are 4 Si at 2.51 to 2.52 Å, 2 Ni at 2.61 Å and 3 Si at 2.84 to 2.90 Å."}, "B": {"r2SCAN_energy_eV": 0.29, "is": "Au on a site of Ni, with a site of Si empty 2.3 Å from its own, and a host atom on another element's site. Nearest to the guest are 7 Si at 2.46 to 2.51 Å."}, "C": {"r2SCAN_energy_eV": 0.47, "is": "Au on a site of Ni, with a site of Ni empty 3.8 Å from its own. Nearest to the guest are 8 Si at 2.50 to 2.53 Å."}, "D": {"r2SCAN_energy_eV": 0.78, "is": "Au on a site of Ni, with a site of Si empty 4.5 Å from its own, and a host atom on another element's site. Nearest to the guest are 8 Si at 2.49 to 2.53 Å."}, "E": {"r2SCAN_energy_eV": 2.54, "is": "Au on a site of Si, with a site of Ni empty 2.3 Å from its own, and a host atom on another element's site. Nearest to the guest are 2 Ni at 2.54 to 2.58 Å, 6 Si at 2.55 to 2.67 Å and 1 Si at 2.91 Å."}, "F": {"r2SCAN_energy_eV": 3.19, "is": "Au on a site of Si, with a site of Ni empty 2.3 Å from its own, and a host atom on another element's site. Nearest to the guest are 7 Si at 2.37 to 2.85 Å and 2 Ni at 2.49 to 2.62 Å."}}, "hops": [{"hop": 1, "between": ["A", "E"], "largest_moves": "Ni by 2.9 Å", "r2SCAN_energies_along_it_eV": [0.0, 0.29, 1.26, 2.88, 3.45, 3.1, 2.7, 2.54], "is_the_highest": true}, {"hop": 2, "between": ["A", "F"], "largest_moves": "Si by 2.5 Å", "r2SCAN_energies_along_it_eV": [0.0, 0.14, 0.81, 1.75, 3.02, 3.39, 3.25, 3.19]}, {"hop": 3, "between": ["B", "A"], "largest_moves": "Au by 2.0 Å", "r2SCAN_energies_along_it_eV": [0.29, 0.41, 0.74, 0.99, 0.7, 0.17, 0.0]}, {"hop": 4, "between": ["C", "B"], "largest_moves": "Si by 2.0 Å", "r2SCAN_energies_along_it_eV": [0.47, 0.78, 1.08, 0.85, 0.45, 0.29]}], "a_sequence_of_hops_that_repeats": [1, 1, 2, 2, 3, 4, 4, 3], "at_the_highest_saddle": "Nearest to the guest are 2 Ni at 2.45 to 2.51 Å, 6 Si at 2.48 to 2.77 Å and 1 Si at 3.03 Å."}, "r2SCAN_as_relaxed_by_sites_in_the_supercell_eV": {"96": 3.45}, "structures": {"about": "The cells are the host's r²SCAN ones. The atoms are those within 4.5 Å of the guest, in Å from it, as r²SCAN relaxed them. The saddle needn't lie beside the lowest form.", "space_group": "Fm-3m (225)", "conventional_cell_ang": [[5.386, 0.0, 0.0], [0.0, 5.386, 0.0], [0.0, 0.0, 5.386]], "supercell_ang": [[0.0, 0.0, 10.772], [10.772, 0.0, 0.0], [0.0, 10.772, 0.0]], "lowest_form": ["Au 0.00 0.00 0.00", "Si -0.01 -0.01 2.51", "Si 0.14 -2.51 -0.16", "Si -2.51 0.14 -0.16", "Si 1.55 1.56 1.23", "Ni 1.59 -1.28 -1.62", "Ni -1.28 1.59 -1.62", "Si 0.15 0.15 -2.83", "Si 2.89 0.09 -0.24", "Si 0.08 2.89 -0.24", "Si -2.47 -2.47 -0.09", "Si -2.52 0.09 2.49", "Si 0.09 -2.52 2.49", "Si 2.86 -2.56 -0.18", "Si -2.56 2.86 -0.18", "Si 0.16 -2.55 -2.88", "Si -2.55 0.16 -2.88", "Si 2.91 0.11 2.59", "Si 0.10 2.91 2.59", "Si 2.86 0.15 -2.89", "Si 0.15 2.86 -2.89", "Si 2.92 2.92 -0.22", "Si -2.46 -2.46 2.44", "Ni 1.48 -3.87 1.18", "Ni -3.87 1.49 1.18", "Ni -1.21 1.49 3.88", "Ni -3.87 -1.20 -1.52", "Ni 1.49 -1.21 3.88", "Ni -1.20 -3.87 -1.52"], "highest_saddle": ["Au 0.00 0.00 0.00", "Ni 1.60 -1.85 0.08", "Si -0.05 2.48 -0.11", "Ni -1.50 1.25 -1.59", "Si -1.49 -1.56 1.38", "Si 0.12 -0.04 2.58", "Si 2.64 0.07 0.01", "Si 0.00 -0.23 -2.71", "Si -2.76 -0.12 -0.17", "Si -0.19 -3.02 -0.14", "Si 0.05 2.49 2.56", "Si 2.61 2.45 -0.03", "Si 2.64 -0.16 2.60", "Si -2.75 2.51 -0.11", "Si 2.56 -0.26 -2.72", "Si -0.06 2.53 -2.83", "Si -2.84 -0.11 2.71", "Si -0.01 -2.82 -2.74", "Si 0.02 -2.94 2.66", "Si -2.77 -0.19 -2.83", "Si -2.78 -2.99 -0.13", "Ni -1.37 3.83 1.25", "Ni 1.32 3.81 -1.44", "Ni -1.37 1.19 3.94", "Si 2.57 2.45 2.57", "Ni 4.00 1.15 -1.50", "Ni 3.97 -1.56 1.24", "Ni -4.10 1.17 1.24", "Si 3.04 -3.27 -0.08", "Ni 1.31 -1.54 3.99", "Ni 1.30 1.17 -4.13"]}, "notes_on_the_results": {"doubts": ["In r²SCAN the search met a form with two or more host atoms on other elements' sites, 3.1 eV under the path's top. It doesn't follow such forms, and a path through them could be lower."]}, "warnings_in_any_run_including_those_set_aside": {"cutoff_below_recommended": "The cutoff of 420 eV is below the recommended 500 eV.", "neb_end_point": "The last end point is at least 0.008 eV higher than another geometry on the same side of the energy maximum, so the barrier from this end point is underestimated."}, "run_times": ["a stretch of the search, which is many r²SCAN relaxations and elastic bands, in our DFT code, 7 runs (95 atoms): 2,571 to 6,848 s each on 16 vCPUs (AMD EPYC).", "r²SCAN single point, at the higher cutoff and on the finer mesh, in our DFT code, 5 runs (95 atoms): 212 to 271 s each on 16 vCPUs (AMD EPYC)."]}